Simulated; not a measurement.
{"formula": "C4H6NO5Rh", "space_group": "P2_1/c", "property": "effective masses", "method": {"name": "r²SCAN+rVV10 without spin–orbit coupling or phonons, as the bare bands' conductivity masses, averaged over each edge's carriers at 300 K", "program": "The DFT code and BoltzTraP2 26.3.1"}, "notes": ["A carrier's mass is the harmonic mean over directions.", "The distance to the next band is the least at one k-point, among the states within 0.1 eV of the edge.", "A density-of-states mass gives the effective density of states at 300 K, and can lie under the conductivity mass where a band isn't parabolic.", "Values are capped at 50 mₑ. A heavier mass is only rough, and the interpolation's noise can make it far too light."], "caution": "Some of these results are doubtful; see the notes after them.", "values": {"electron_mass_mₑ": "over 50", "electron_masses_by_direction_mₑ": {"at 14° from the normal to the ab plane": "over 50", "at 14° from a": "over 50", "along b": "over 50"}, "electron_density_of_states_mass_mₑ": 24, "effective_density_of_conduction_states_at_300_K_per_cm3": 2.9e+21, "conduction_bottom_at": "Γ", "distance_to_the_next_conduction_band_eV": 0.0, "hole_mass_mₑ": 4.4, "hole_masses_by_direction_mₑ": {"at 2° from [101]": 1.5, "at 10° from [10−1]": "over 50", "along b": "over 50"}, "hole_density_of_states_mass_mₑ": 12, "effective_density_of_valence_states_at_300_K_per_cm3": 1e+21, "valence_top_at": "Γ", "distance_to_the_next_valence_band_eV": 0.0}, "structure": {"cell": {"a": 8.019, "b": 11.106, "c": 9.055, "beta": 122.05}, "sites": [["N", "4e", 0.227, 0.0833, 0.1082], ["H", "4e", -0.0082, 0.1761, 0.5191], ["H", "4e", 0.0681, 0.0605, 0.6793], ["H", "4e", 0.1039, 0.661, 0.2887], ["H", "4e", 0.1944, 0.1982, 0.7378], ["H", "4e", 0.2356, 0.6403, 0.52], ["H", "4e", 0.347, 0.6008, 0.4031], ["Rh", "4e", 0.3803, 0.0275, 0.3441], ["C", "4e", 0.1177, 0.1338, 0.6315], ["C", "4e", 0.2471, 0.6647, 0.4092], ["C", "4e", 0.2568, 0.0857, 0.5835], ["C", "4e", 0.3344, 0.7124, 0.9381], ["O", "4e", 0.2032, 0.0923, 0.424], ["O", "4e", 0.2614, 0.6406, 0.8092], ["O", "4e", 0.2999, 0.134, 0.0443], ["O", "4e", 0.4169, 0.0406, 0.7045], ["O", "4e", 0.4766, 0.6886, 0.0913]], "relaxed_in": "r²SCAN+rVV10", "starting_structure": "a measured one from the Crystallography Open Database"}, "ground_state": {"method": "r²SCAN+rVV10", "program": "dft", "energy_above_hull_meV_per_atom": 272, "magnetic_order": "none"}, "notes_on_the_results": {"notes": ["Electrons, whose edge lies at Γ: 120 mₑ at 14° from the normal to the ab plane, 190 at 14° from a and 220 along b, with a harmonic mean of 170. Their density-of-states mass, with all bands and valleys, is 23.6 mₑ. At the edge's own wavevector, the next band lies 0.02 eV higher. Among the states within 0.1 eV of the edge, that vertical distance falls to zero.", "Holes, whose edge lies at Γ: 1.48 mₑ at 2° from [101], 65 at 10° from [10−1] and 40000 along b, with a harmonic mean of 4.35. Their density-of-states mass, with all bands and valleys, is 11.7 mₑ. Two bands meet at the edge, to within 5 meV.", "The gap of these bands, 1.38 eV, is well under HSE06's with spin–orbit coupling, 2.40, so their edges may be other states than the real ones, or have other shapes.", "The remaining notes are on the crystal's structure and ground state.", "Its volume ends 6% smaller than in the measured structure from which it began. The calculation leaves out thermal and zero-point expansion.", "In our tests on crystals of molecules, so narrow a gap in r²SCAN+rVV10 was typically 25 to 40% narrower than HSE06's."], "on_the_method": {"known_error": "We have no test on crystals of molecules or on bands as narrow as its electrons' and holes', whose masses depend strongly on the functional, and whose real carriers often hop as small polarons."}}, "run_times": {"this_property": ["r²SCAN+rVV10 single point with band energies, 5 runs (68 atoms, 16 k-points): from 14 s (bands at 2 k-points) to 2.7 min (bands at 320 k-points) on 16 vCPUs (Intel Xeon), summing to 7.4 min.", "BoltzTraP2, band interpolation and Boltzmann transport (68 atoms, 8 bands, 168 irreducible k-points): 2 s on 4 vCPUs (AMD EPYC).", "Together these used 2.0 vCPU-hours."]}}